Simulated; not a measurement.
{"formula": "CuAlTeSe", "space_group": "Cc", "property": "point defect", "of": {"defect": "N on Te's site"}, "method": {"name": "HSE06 supercell at one k-point, with the atoms held where r²SCAN left them after a search in PBEsol, and corrected for its size", "program": "VASP 6.6.1, with our DFT code for the band gap and the permittivities, and pydefect 0.10.1 for the correction"}, "notes": ["Charges from +1 to −1 were calculated, in a supercell of 48 atoms whose images lie 10.8 Å apart. There, at one mean-value k-point, away from Γ, VASP relaxed nine defect structures with PBEsol, and then, with r²SCAN, the best at each charge that the defect held. A relaxation stops, often at its first step in the second functional, once it is predicted to gain under 4 meV more in the first or 8 meV in the second, and that gain is counted. One that runs out of steps may have up to 50 meV left. The size correction (after Kumagai and Oba) uses a static permittivity of 9.6 to 9.9 by axis.", "Only the nearest neighbours are listed, so longer bonds may be left out.", "A shallow level's depth isn't the hybrid's own, since the model takes its mass and permittivity from the study in r²SCAN.", "The remaining notes are on the crystal's structure and ground state.", "r²SCAN puts Cu's and Ag's filled d levels too high, so such a compound's gap is typically 0.6 to 1.1 eV too narrow, and can close."], "caution": "Some of these results are doubtful; see the notes after them.", "structure": {"cell": {"a": 8.228, "b": 8.225, "c": 7.037, "beta": 124.99}, "sites": [["Cu", "4a", 0, 0.1375, 0], ["Al", "4a", 0.0245, 0.3869, 0.499], ["Te", "4a", 0.1355, 0.1218, 0.7498], ["Se", "4a", 0.1385, 0.3758, 0.2491]], "relaxed_in": "r²SCAN", "starting_structure": "a calculated one from the Open Quantum Materials Database"}, "values": {"host_band_gap_eV": 2.16, "stable_charges": [0, -1], "transition_levels": [{"charges": "0/-1", "above_valence_band_eV": 0.07, "below_conduction_band_eV": 2.09, "kind": "shallow acceptor"}]}, "ground_state": {"method": "r²SCAN", "program": "our DFT code", "energy_above_hull_meV_per_atom": 16, "magnetic_order": "none"}, "notes_on_the_results": {"notes": ["VASP then ran HSE06 on two of the defect's structures and on the perfect cell, with the atoms held. Those are the states that were stable in r²SCAN or might become so, and the hybrid hasn't tested any other charge. The valence-band top is the perfect cell's highest level, moved by r²SCAN's step from its k-point to the true top, and the gap of 2.2 eV is HSE06's by our DFT code. These values leave out spin–orbit coupling, which narrows the ground state's gap by 0.05 eV.", "As the Fermi level rises through the gap, the defect's charge goes from 0 to −1. (0/−1) is shallow: no deeper state of its hole was found, and a hydrogen-like model with a calculated band mass of 0.47 free-electron masses binds it by roughly 0.068 eV. No positive state was found to be stable in the gap.", "Counting from the valence-band top, the study from r²SCAN's energies, in the same gap, has (0/−1) shallow, about 0.068 eV from the valence-band top by a hydrogen-like model.", "At a charge of −1, it has 2 Al at 1.85 Å and 2 Cu at 1.96 to 1.99 Å, where Te had 2 Cu at 2.57 Å and 2 Al at 2.62 Å, and lies 0.4 Å off the site, and 2 Cu atoms have moved 0.9 to 1.1 Å towards the defect's site.", "In HSE06 some of the charge is in a band at a charge of 0, so that state is left out.", "These further numbers aren't settled. A state at a charge of 0 isn't counted, since some of the charge is in a band. If it is counted, then by HSE06's own states, at 0 and −1, (0/−1) lies 0.02 eV inside the valence band. The energy of so spread a hole depends on the cell. At its one k-point, the perfect crystal's highest filled level lies 0.23 eV below the valence-band top, and the hole gains up to 0.11 eV by exchange with itself."], "on_the_method": {"known_error": "Only two deep acceptors' levels were checked, which were 0.06 and 0.13 eV deeper than measured."}}, "run_times": {"this_property": ["Our DFT code, r²SCAN single point (8 atoms, 60 k-points): 10 s on 4 vCPUs (Intel Xeon).", "Our DFT code, HSE06 single point with band energies (8 atoms, 60 k-points, bands at 3 k-points): 89 s on 16 vCPUs (Intel Xeon).", "Our DFT code, r²SCAN single point with band energies (8 atoms, 100 k-points, bands at 4 k-points): 20 s on 4 vCPUs (Intel Xeon).", "Our DFT code, r²SCAN DFPT Γ-point phonons, permittivity and Born charges with their ground state (8 atoms, 75 k-points, 320-point k-mesh for the density and further k-points of its own for the field's response): 83 s on 16 vCPUs (AMD EPYC).", "pydefect, finite-size charge corrections, 8 runs: 2 to 3 s each on 4 vCPUs, summing to 19 s.", "Its runs, timed or not, include those on the perfect crystal, and the semilocal search for the defect's structures."]}}